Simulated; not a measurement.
{"formula": "Ba3OS2", "space_group": "P-3m1", "property": "dielectric response", "method": {"name": "r²SCAN perturbation theory for the field, and r²SCAN+rVV10 finite displacements for the vibrations, at 0 K", "program": "dft", "known_error": "In our tests against measurements, in r²SCAN, electronic permittivities of main-group and closed-shell compounds were typically 4% too high (65 crystals), and static ones from 20 to 40 were 16% off (20, mostly measured at room temperature)."}, "notes": ["The indices and the reflectance, at normal incidence, hold well below the gap and above the vibrations, and the polarisability is by Clausius and Mossotti's relation. A single permittivity is a mean over directions, and the single index and the reflectance follow from the mean electronic permittivity. The principal indices are listed lowest first, and the birefringence is their spread.", "Tensors have x along a and y in the plane of a and b, and a Born tensor is that of the atom at its site's listed position, with a row for each direction of the field. An element's sites are numbered in the structure's order.", "The listed frequencies are harmonic, at Γ and transverse, with each degenerate set given once. Stability away from Γ wasn't calculated.", "The remaining notes are on the crystal's structure and ground state.", "The gap in r²SCAN+rVV10 is typically 20 to 30% too narrow, by our tests."], "structure": {"cell": {"a": 4.292, "c": 10.61}, "sites": [["Ba", "1a", 0, 0, 0], ["Ba", "2d", "1/3", "2/3", 0.3632], ["O", "1b", 0, 0, 0.5], ["S", "2d", "1/3", "2/3", 0.8182]], "relaxed_in": "r²SCAN+rVV10", "starting_structure": "a calculated one from the Open Quantum Materials Database"}, "values": {"static_permittivity": 25.1, "electronic_permittivity": 4.42, "ionic_permittivity": 20.7, "refractive_index": 2.1, "principal_refractive_indices": [2.097, 2.097, 2.113], "birefringence": 0.016, "reflectance_below_the_gap": 0.126, "electronic_polarisability_Å3_per_formula_unit": 21.5, "static_permittivity_tensor": [[29.5, 0, 0], [0, 29.5, 0], [0, 0, 16.3]], "electronic_permittivity_tensor": [[4.4, 0, 0], [0, 4.4, 0], [0, 0, 4.46]], "born_charges_e": [{"site": "Ba1", "mean": 2.55, "tensor": [[2.51, 0, 0], [0, 2.51, 0], [0, 0, 2.64]]}, {"site": "Ba2", "mean": 2.67, "tensor": [[2.66, 0, 0], [0, 2.66, 0], [0, 0, 2.7]]}, {"site": "O", "mean": -2.83, "tensor": [[-2.85, 0, 0], [0, -2.85, 0], [0, 0, -2.8]]}, {"site": "S", "mean": -2.54, "tensor": [[-2.5, 0, 0], [0, -2.5, 0], [0, 0, -2.62]]}], "infrared_active_frequencies_cm-1": [67, 111, 124, 159, 175, 303], "permittivity_that_each_adds": [2.48, 13.4, 0.0, 3.9, 0.85, 0.06], "other_optical_frequencies_cm-1": [57, 114, 173, 266], "highest_polar_longitudinal_frequency_cm-1": 331}, "ground_state": {"method": "r²SCAN+rVV10", "program": "dft", "energy_above_hull_meV_per_atom": 77, "magnetic_order": "none"}, "notes_on_the_results": {"notes": ["Of the 20.7 that the ions add to the mean permittivity, 13.4 comes from the vibration at 111 cm⁻¹ (kinetic energy 80% O and 12% Ba), 3.90 from that at 159 cm⁻¹ (59% S, 24% O and 16% Ba) and 2.48 from that at 67 cm⁻¹ (96% Ba). The polar vibrations' mean frequency, weighted by what each adds and taken over inverse squares, is 106 cm⁻¹.", "The lowest optical vibration's kinetic energy is 97% Ba, and the highest one's 69% O and 25% S.", "The structure's symmetry forbids piezoelectricity."]}, "run_times": {"this_property": ["r²SCAN+rVV10 finite-difference Γ-point phonons with their ground state (6 atoms, 144 k-points): 20 s on 16 vCPUs (Intel Xeon).", "r²SCAN DFPT permittivity and Born charges with their ground state (6 atoms, 144 k-points, further k-points of its own for the field's response): 10 s on 16 vCPUs (AMD EPYC).", "Together these used 8.0 vCPU-minutes."]}}